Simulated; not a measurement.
{"formula": "La5Co2Cu", "space_group": "I4/mcm", "property": "Bader charges", "method": {"name": "r²SCAN, with Bader's analysis of the density", "program": "our DFT code", "known_error": "In our tests on over 100 crystals, our DFT code's and VASP's mean charges of an element differed by 0.01 e in the median, and by about 0.3 e at most, in perchlorates, where our DFT code's match a calculation with all the electrons."}, "notes": ["A Bader charge is not an oxidation state: in a salt it's usually smaller, and in an alloy it also counts how the atoms share the space.", "Our own script averages the atoms' charges, and gives any maximum of the density on a bond between two like atoms of a non-metal or metalloid to those atoms.", "Electrons between the atoms, as in an electride, count as an atom's unless the density has a maximum there.", "The remaining notes are on the crystal's structure and ground state.", "r²SCAN puts the magnetic metals Cr, Fe and Co too low in energy beside many of their compounds, so one that has been made can seem unstable, most of all where that element is among its competing phases.", "r²SCAN can give a metal moments that are too large, or that the real one lacks, and can choose the wrong order."], "caution": "The crystal's structure or ground state is in some doubt; see the notes after the results.", "values": {"mean_charges_e": {"La": 0.86, "Co": -1.43, "Cu": -1.43}, "mean_basin_volumes_Å3": {"La": 26.7, "Co": 23.1, "Cu": 29.4}}, "structure": {"cell": {"a": 7.911, "c": 13.351}, "sites": [["La", "4c", 0, 0, 0], ["La", "16l", 0.1614, 0.6614, 0.1363], ["Co", "8h", 0.3709, 0.8709, 0], ["Cu", "4a", 0, 0, 0.25]], "relaxed_in": "r²SCAN", "starting_structure": "a calculated one from the Alexandria database"}, "ground_state": {"method": "r²SCAN", "program": "our DFT code", "energy_above_hull_meV_per_atom": 99, "magnetic_order": "antiferromagnetic"}, "notes_on_the_results": {"notes": ["The remaining notes are on the crystal's structure and ground state.", "In its magnetic order, a distortion strains the crystal by up to 1.3% and shifts atoms by up to 0.02 Å, which is averaged out in the structure that is given."]}, "run_times": {"this_property": ["Our DFT code, r²SCAN single point with Bader charges, with its SCF unconverged (32 atoms, 128 k-points, spin-polarised): 28 min on 16 vCPUs (Intel Xeon).", "Our DFT code, r²SCAN single point with Bader charges (32 atoms, 128 k-points, spin-polarised): 45 min on 32 vCPUs (Intel Xeon).", "Together these used 31 vCPU-hours."]}}